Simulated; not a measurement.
{"formula": "YbS", "space_group": "Fm-3m", "property": "the optical frequencies, with the atoms that move in each", "method": {"name": "lattice dynamics at Γ, starting from the crystal as relaxed in AM05", "program": "VASP 6.6.1", "run_in": "AM05", "as_run": ["VASP calculated the vibrations at Γ from displacements in AM05, for the relaxed crystal."], "in_general": "The harmonic frequencies at the zone centre of the primitive cell are calculated in the ground state's own method and magnetic order, for a metal or an insulator. They leave out the longitudinal shift, anharmonicity and the rest of the zone, so they can't show that a crystal is stable. Against 15 or more crystals' measurements, r²SCAN's and HSE06's highest frequency was typically 2 or 3% off, more if soft. Our DFT code gives the force constants, or VASP the forces on displaced atoms, from which our own scripts take them. The scripts impose the crystal's symmetry and the acoustic sum rule, and find the modes."}, "notes": ["VASP calculated the vibrations at Γ from displacements in AM05, for the relaxed crystal."], "values": {"lowest_optical_vibration_at_Γ_in_cm⁻¹": 237, "highest_vibration_at_Γ_without_the_longitudinal_shift_in_cm⁻¹": 237}, "structure": {"cell": {"a": 5.472}, "sites": [["Yb", "4a", 0, 0, 0], ["S", "4b", 0.5, 0.5, 0.5]], "relaxed_in": "AM05", "starting_structure": "a measured one from the Crystallography Open Database"}, "notes_on_the_results": {"notes": ["Optical vibrations at Γ in cm⁻¹: 237 (×3). Its kinetic energy is 84% S and 16% Yb.", "Each element's frequency in cm⁻¹, if one of its atoms moved in every primitive cell, all in step, with the other atoms held, as a root mean square over sites and directions: Yb 94 and S 218. That leaves out the forces between an atom and its own copies, the nearest 3.9 Å away, so an atom that moved alone could be far faster. The root mean square of all the frequencies at Γ, with the three acoustic ones as zero, is 168 cm⁻¹."]}, "run_times": {"this_calculation": ["VASP, AM05 forces in one displaced cell for Γ phonons, 2 runs (2 atoms, 17×17×17 k-mesh): 39 s each on 16 vCPUs (AMD EPYC)."]}}